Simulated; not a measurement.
{"formula": "Sc2Ru5GeSi2", "space_group": "P4/mbm", "property": "orbital make-up of the electronic states", "method": {"name": "r²SCAN, with Löwdin's projections of the states", "program": "our DFT code", "known_error": "In our tests on 61 crystals, our DFT code and VASP agreed within 0.05 eV on a centre and 1 point on a share nine times in ten, but another choice of orbitals often changes a share by 10 to 60% of itself, and typically moves a centre by 0.1 eV, or by 0.3 for an early metal's d and 0.7 for a metal's p."}, "notes": ["Our DFT code projects the states on free atoms' orbitals, made orthogonal by Löwdin's method, and our own script averages over energy, so counts and shares are approximate.", "A shell's centre is the mean energy of the middle 80% of its filled states, over all its element's atoms, and its marks are the means around their 10% and 90% points. Its count includes its share of the bonds, so a formally empty shell has one too.", "Energies are from the Fermi level, and states are counted down to −12 eV, or −17 for Sc 3d, Ge 4s, Ge 4p and Si 3p. A shell may have gaps between its marks, so its centre is a mean and needn't be a level. Weight in a distant band can pull a mark far out, and the centre too.", "Densities of states are of both spins, and are converged to about 5%, except beside narrow peaks and in dips. Those at the Fermi level are averaged over about 0.1 eV, so beside a steep edge they take in its tail.", "The rest of the states lies in shells that aren't named, such as most elements' outer s, or in no orbital, as between the atoms. Most metals' empty p shells aren't projected on, so their neighbours' counts and shares take in part of that weight.", "The d shell of Sc is wide enough to take in part of the neighbours' states, so its weight in the filled states and at the Fermi level can be too high."], "structure": {"cell": {"a": 9.708, "c": 3.129}, "sites": [["Sc", "4g", 0.1717, 0.6717, 0], ["Ru", "2c", 0, 0.5, 0.5], ["Ru", "8j", 0.0689, 0.2025, 0.5], ["Ge", "2a", 0, 0, 0], ["Si", "4g", 0.3708, 0.8708, 0]], "relaxed_in": "r²SCAN", "starting_structure": "a calculated one from the Alexandria database"}, "values": {"filled_shells": {"Sc 3d": {"electrons_per_atom": 1.7, "centre_eV": -2.16, "lower_mark_eV": -5.4, "upper_mark_eV": -0.5}, "Ru 4d": {"electrons_per_atom": 7.6, "centre_eV": -2.43, "lower_mark_eV": -5.1, "upper_mark_eV": -0.6}, "Ge 4s": {"electrons_per_atom": 1.3, "centre_eV": -9.47, "lower_mark_eV": -10.9, "upper_mark_eV": -6.2}, "Ge 4p": {"electrons_per_atom": 2.7, "centre_eV": -3.82, "lower_mark_eV": -6.1, "upper_mark_eV": -1.3}, "Si 3p": {"electrons_per_atom": 2.6, "centre_eV": -4.33, "lower_mark_eV": -6.1, "upper_mark_eV": -1.7}}, "states_at_the_fermi_level_per_eV_per_atom": 0.43, "mean_states_per_eV_per_atom_in_ranges_from_the_fermi_level": {"−1.5 to 0 eV": 1.0, "−0.3 to 0 eV": 0.61, "0 to 0.3 eV": 0.34, "0 to 1.5 eV": 0.35}, "shares_at_the_fermi_level_percent": {"Ru 4d": 66, "Sc 3d": 14, "Si 3p": 4, "Ge 4p": 3, "the rest": 13}, "states_at_the_fermi_level_per_eV_per_atom_of_its_element": {"Sc 3d": 0.3, "Ru 4d": 0.56, "Ge 4s": 0.01, "Ge 4p": 0.13, "Si 3p": 0.09}}, "ground_state": {"method": "r²SCAN", "program": "our DFT code", "energy_above_hull_meV_per_atom": 13, "magnetic_order": "none"}, "notes_on_the_results": {"notes": ["Within 1.5 eV of the Fermi level the density of states, per eV and atom and averaged over about 0.1 eV, is highest (1.60) at −1.45 eV. Within 1.5 eV of the Fermi level it is lowest (0.089) at +0.70 eV."]}, "run_times": {"this_property": ["Our DFT code, r²SCAN single point with density of states (20 atoms, 176 k-points, 1,029-point k-mesh for the density of states): 47 s on 16 vCPUs (AMD EPYC)."]}}